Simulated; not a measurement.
{"defect": "Ga in place of Al", "place": "1.3 Å into the amorphous Al₂O₃ from interface 2, amorphous InGaZnO₄ over amorphous Al₂O₃", "stack": "amorphous Al₂O₃ on amorphous InGaZnO₄", "series": ["Ga on the Al site of amorphous Al₂O₃ in a stack of amorphous Al₂O₃ on amorphous InGaZnO₄, by its depth at interface 2, amorphous InGaZnO₄ over amorphous Al₂O₃"], "model": "The clean cell has 270 atoms and is 11.0 × 11.0 Å in the plane. It repeats 14 Å of amorphous InGaZnO₄ and 11 Å of amorphous Al₂O₃, with no vacuum. The periodic stack has 14 Å of amorphous InGaZnO₄ and 11 Å of amorphous Al₂O₃, with two abrupt interfaces and no hydrogen. Both glasses were melted and quenched together, with walls to keep their cations from mixing, on the learned potential NEP89, and then annealed on the learned potential PET-MAD, while a restraint kept the layers from polarising along the normal. This one was chosen from 8 that r²SCAN relaxed, by their energies, gaps, built-in fields and odd coordinations. r²SCAN aged it by keeping whichever of 630 local disturbances lowered it, and relaxed its atoms and its period at a fixed area. The disorder of so small a cell leaves a built-in field of about 0.4 V/nm in the amorphous InGaZnO₄, in r²SCAN. It is one model of many possible local structures.", "method": "Plane-wave PAW DFT in our DFT code, with waves that fade out about a cutoff of 510 eV and end at 561, the one k-point (¼, ¼, ¼) and 0.01 eV of Gaussian smearing. The meta-GGA r²SCAN and the screened hybrid HSE06 each relaxed all the atoms, at a fixed lattice. The learned potential PET-MAD, which knows no charge, relaxed 52 starts near this site and proposed 14 forms. Rough neutral single points, and then the relaxed states' orbitals, suggested which charges could be stable with the Fermi level between about -0.1 and 4.2 eV on HSE06's scale below. No charge past ±4 was tried, nor past ±2 in a cell that differs from the clean one only by an O atom or an added H. r²SCAN relaxed the likeliest forms, and some that were built by rule, with the charge 0 or −1. In each charge that it held, it also relaxed any new form among the lowest two that another learned potential found from those forms and 32 or more distortions. That search had two rounds, whose starts and forms are counted together, repeats included. The second had more and other distortions, and handed up to twice as many forms to r²SCAN. HSE06 relaxed the lowest of them and further starts, with the charge 0 or −1. Each charge's lowest state was then solved again, in every functional, with a free spin and a search for lower electronic states. A charge counts only if it stays at the defect. Its periodic images are removed by this study's own solution of Komsa and Pasquarello's model, with a Gaussian charge and a fitted dipole between layers of calculated permittivity, lined up at the far atoms. As a check, HSE06 relaxed each state again in a cell of twice the area, without that search. A layer's band edges are calculated apart, in the same functional on a k-mesh, and lined up by the potential at its inner atoms. They are the bulk material's, and lack a thin layer's confinement, though a monolayer's are those of the lone sheet. A crystal's have r²SCAN's shift from spin–orbit coupling, which nothing else has, and a glass's lie in the tails of its bands. No energy has vibrations or temperature.", "known_errors": "Against 10 measured levels of dangling bonds at Si and SiC under SiO₂, HSE06 was 0.58 eV off on average (28% of the gap). That failed our check, as it did no better between like cases than predicting no change. On Si its +1/0 levels were on average 0.31 eV too low (28%), and its 0/−1 levels 0.13 eV too high (12%). On SiC those of a C adatom over a second-layer C, which may not be the measured centre, were 2.01 eV too high (62%). Against 46 measured levels of main-group defects in bulk crystals, placed in the middle of such stacks' channels, HSE06 gave a value for 43, and was 0.13 eV off on average (7% of the gap). That missed our marks, but beat predicting no change between like cases. Against 24 measured levels of transition metals placed likewise, HSE06 was 0.18 eV off on average (13% of the gap). That passed our check. Against 9 measured levels in insulators, which are less surely assigned, HSE06 gave a value for 7, and was 0.54 eV off on average (8% of the insulator's calculated gap), mostly too low. That missed our marks, but beat predicting no change between like cases. Against 36 measured valence offsets at insulators, HSE06 was 0.73 eV off on average (36% of their size), mostly too low. That missed our marks, but beat predicting no change between like cases. HSE06's isotropic hyperfine couplings were a median of 22% from 9 measured ones. That missed our marks, but beat predicting no change between like cases. This stack's HSE06 barrier for holes from amorphous InGaZnO₄ into amorphous Al₂O₃, as a mean over its interfaces, is 1.21 eV (127%) under one laboratory's measurement, and has the opposite sign, so which side's band edge is the higher is probably wrong here. A 4×4 k-mesh moved r²SCAN's formation energies of seven defects by up to 0.03 eV (about 1%) in a stack on Si that is 12 Å wide, and a Si vacancy's by 0.18 eV (about 5%) in one of 11 Å. The search for forms had one round unless the method says two, and it can miss a lower one, above all in a glass. After one round, a harder search put some charge over 0.1 eV lower in r²SCAN in 18 of 70 random defects, by 0.55 eV on average (19% of those formation energies) and up to 1.3. After two, a third round did so in 8 of 50 others, by 0.47 eV on average (23% of those formation energies) and up to 1.0. A state with fewer than two unpaired electrons had our DFT code's light search for lower electronic states, and its standard one lowered none of 180 such states. In 139 defects, VASP's r²SCAN levels on the same structures differed by 0.02 eV on average (0.8% of the first layer's HSE06 gap).", "notes": ["None of the other charges that were tried gave HSE06 a deep level in that range. This cell can't show a shallow level.", "The defect may have further levels in its own layer's wider gap, since a charge whose orbital lies in the bands of amorphous InGaZnO₄ can't be kept on it here.", "In HSE06 the valence band of amorphous Al₂O₃ reaches into the gap of amorphous InGaZnO₄, to 0.18 eV, so a level or a Fermi level under that lies in that band."], "conventions": "Edges, levels and orbitals count from each functional's own valence edge of amorphous InGaZnO₄, where that layer comes nearest to the defect. A formation energy has the Fermi level there, and exchanges atoms with α-Ga and fcc Al. A solid element has its r²SCAN structure, a dense k-mesh, and no spin unless it's Cr, Mn, Fe, Co or Ni. A hybrid's energy for a metal is a doubtful zero, as the program often warned there of an unstable state, and its search lowered Co and Ni by 0.1 to 0.3 eV an atom. Atoms keep their numbers in the clean stack. The near atoms' places count from the defect's centre, with z across the layers. Each is at its periodic image nearest that, so a bond may cross the cell's edge. An IAO charge is an atom's charge in our DFT code's intrinsic atomic orbitals.", "the_site_in_the_clean_stack_in_HSE06": {"atoms": [{"atom": "Al170", "bonds_angstrom": ["O 1.725", "O 1.746", "O 1.757", "O 1.832"], "bond_angles_degrees": [95.8, 97.7, 97.9, 112.1, 122.3, 133.0], "iao_charge": 1.29}]}, "band_edges_eV": {"HSE06": {"amorphous InGaZnO₄": {"valence": 0.0, "conduction": 2.62}, "amorphous Al₂O₃": {"valence": 0.18, "conduction": 5.62}}, "HISS": {"amorphous InGaZnO₄": {"valence": 0.0, "conduction": 3.55}, "amorphous Al₂O₃": {"valence": 0.11, "conduction": 6.62}}, "TASK": {"amorphous InGaZnO₄": {"valence": 0.0, "conduction": 2.47}, "amorphous Al₂O₃": {"valence": 0.08, "conduction": 6.19}}, "r²SCAN": {"amorphous InGaZnO₄": {"valence": 0.0, "conduction": 1.51}, "amorphous Al₂O₃": {"valence": 0.15, "conduction": 4.52}}}, "lowest held charges as the Fermi level rises through the gap of amorphous InGaZnO₄": {"HSE06": ["0"], "HISS": ["0"], "TASK": ["0"], "r²SCAN": ["0"]}, "charge_states": [{"charge": "0", "formation_energy_eV": {"HSE06": 2.95, "HISS": 3.12, "r²SCAN": 3.0}, "in_HSE06": {"net_spin_moment_mu_B": 0, "atoms": [{"atom": "Ga271", "bonds_angstrom": {"O269": 1.794, "O69": 1.812, "O252": 1.838, "O97": 1.912}, "bond_angles_degrees": [94.0, 95.4, 97.3, 114.1, 122.7, 135.3], "iao_charge": 1.11}], "new_bonds_angstrom": {"O69–Ga271": 1.81, "O97–Ga271": 1.91, "O252–Ga271": 1.84, "O269–Ga271": 1.79}, "largest_move_of_a_host_atom_angstrom": {"within 5 Å": 0.13, "beyond": 0.03}, "included_correction_for_periodic_images_eV": 0.0, "near_atoms_angstrom": {"Ga271": [0.0, 0.0, 0.0], "O269": [0.3, 0.03, -1.77], "O69": [0.97, 1.22, 0.93], "O252": [0.5, -1.41, 1.07], "O97": [-1.85, -0.44, -0.14], "O222": [-1.34, 1.97, -1.24], "Al165": [-2.27, 0.21, -1.94], "In27": [2.48, -0.05, 1.83], "Al162": [-0.09, 1.81, -2.55], "Zn51": [-0.14, -1.1, 2.96], "Ga9": [-2.82, -0.23, 1.62], "Al144": [1.19, -0.98, -2.87], "In26": [-0.15, 2.16, 2.5], "Al187": [-2.44, -2.26, -0.46], "O93": [-2.12, 1.34, 2.39], "Al155": [0.31, -3.24, 1.18], "O235": [2.56, -1.51, -1.81]}}, "change of HSE06's formation energy in a cell of twice the area, eV": 0.0, "higher_forms_without_the_electronic_search": {"r²SCAN": [{"eV_higher": 0.41, "net_spin_moment_mu_B": 0, "new_bonds_angstrom": {"Zn48–O67": 2.08, "O69–Ga271": 1.9, "O93–Ga271": 2.03, "O97–Ga271": 2.05, "O222–Ga271": 2.2, "O252–Ga271": 1.98, "O269–Ga271": 1.88}, "broken_bonds_angstrom": {"Zn48–O93": 3.42, "Al165–O222": 2.69}}, {"eV_higher": 1.32, "net_spin_moment_mu_B": 0, "new_bonds_angstrom": {"Zn46–O77": 2.14, "O69–Ga271": 1.81, "O118–Ga271": 1.99, "O252–Ga271": 1.84, "O269–Ga271": 1.79}, "broken_bonds_angstrom": {"Ga5–O96": 2.53, "Ga9–O92": 2.72, "Zn46–O136": 2.66, "O89–Al143": 2.77, "O118–Al143": 3.21}}]}}], "to_add_to_HSE06's_formation_energies_eV": {"with Al from amorphous Al₂O₃ that is in equilibrium with the element O": -7.49}, "charges_tried_and_not_held": {"HSE06": {"−1": "an electron lay in the stack's own empty states, wholly or in part"}, "r²SCAN": {"−1": "an electron lay in the stack's own empty states, wholly or in part"}}, "agreement_of_the_functionals": {"formation_energies_of_one_sign": "1 of 1"}, "run_times": ["r²SCAN relaxation in our DFT code, 9 runs (270 atoms): 71 to 399 s each on 16 vCPUs (AMD EPYC, AMD EPYC 9755, Intel Xeon).", "search of the defect's forms with the learned potential PET-MAD, 2 runs (270 atoms): 216 to 294 s each on 16 vCPUs (AMD EPYC).", "r²SCAN single point with a search for lower states in our DFT code, 2 runs (270 atoms): 135 to 434 s each on 16 vCPUs (AMD EPYC, Intel Xeon).", "r²SCAN rough single points on the proposed forms in our DFT code, 2 runs (270 atoms): 105 to 123 s each on 16 vCPUs (AMD EPYC).", "relaxations with a learned potential, and not DFT, 2 runs (270 atoms): 4 to 16 s each on one shared H100.", "HSE06 relaxation in our DFT code (270 atoms): 19 s on one H200.", "HSE06 single point with a search for lower states in our DFT code (270 atoms): 35 s on one H200.", "HSE06 relaxation in our DFT code (270 atoms): 314 s on 16 vCPUs (AMD EPYC).", "HSE06 relaxation in our DFT code (270 atoms): 424 s on 32 vCPUs (AMD EPYC).", "HSE06 single point with a search for lower states in our DFT code (270 atoms): 37 s on one H100.", "HISS single point with a search for lower states in our DFT code, 2 runs (270 atoms): 51 to 63 s each on one H100.", "TASK single point with a search for lower states in our DFT code (270 atoms): 13 s on one H100.", "TASK single point with a search for lower states in our DFT code (270 atoms): 129 s on 16 vCPUs (AMD EPYC).", "HSE06 relaxation in our DFT code (540 atoms): 555 s on 60 vCPUs (Intel Xeon).", "HSE06 relaxation in our DFT code (540 atoms): 34 s on one H100."]}